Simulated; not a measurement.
{"step": "Al(N(CH3)2)3Br* → Al(N(CH3)2)3* + Br*", "face": "Al₃Sc(111)", "about": "Part of a network of reactions for the thermal atomic layer deposition of Al3Sc on itself. The slab was cut from the crystal at rev-vdW-DF2's lattice (a = 4.094 Å), and is 7.3 Å thick, with its lowest 50% of atoms held and Al and Sc outermost. In rev-vdW-DF2 it had the lowest surface energy of 9 endings of 5 low-index faces that aren't polar, each in its smallest cell, at chemical potentials midway between those of the film's equilibria with its two neighbouring solids. In rev-vdW-DF2's tests of this slab with Cl, CO and an adatom, a finer k-mesh than the energies' moved an energy of adsorption by up to 0.03 eV (2.3%), a wider cell (where the site was the same) by 0.04 eV (2.8%), and more held layers by 0.11 eV (7.6%), where the percentages are of those energies' mean size.", "method": "Plane-wave PAW DFT in our DFT code. rev-vdW-DF2 made the structures and vibrations, from starts that learned potentials proposed, and r²SCAN+rVV10, optB88-vdW and RPBE are single points on those structures. optB88-vdW is close kin to rev-vdW-DF2, so their agreement shows little, and RPBE has no dispersion, so it binds large fragments too weakly. A star marks what is adsorbed. Each fragment is alone in its cell on a clean face, where a film that grows is crowded and rough. Energies are electronic, with no zero-point energy unless they say so. The slab is Al84Sc28, with its lowest 56 atoms held, in a cell of 2.03 nm² by 27.5 Å, with a dipole correction. Its k-mesh is 2×2 shifted for structures and 2×2 shifted for energies, which are extrapolated from a Gaussian smearing of 0.2 eV. Each energy had a search for lower electronic states. rev-vdW-DF2's also tested for a magnet, and the other methods have spin only where it found one. Wavenumbers are with the slab held still, so by the reduced mass the stretch of a bond to one of its atoms is too low, by up to about half where that atom is much the lighter. Reactants and products are each at their lowest found, and apart, from runs that aren't among those timed here. For a metal complex that any cycle doses, a whole silane, H2, O2, O3 and N2O, that is only among the forms in which it lands from the gas. Atoms count as bonded within 1.22 times the sum of their covalent radii plus 0.1 Å, and hollows of different stacking aren't told apart.", "search": "The learned potential PET-MAD began 18 scans and 40 guesses with the bonds half made, and refined the lowest, which it also tried at 24 other places. Another learned potential climbed from 32 copies of the lowest tops. DFT tried 4 of the lowest paths, and a lower one may exist. Moves between sites and conformers are taken to be faster than the step. One calculator jumped between all these structures, which is the likely cause of any warning on its trajectory's energy.", "known_errors": ["Against 15 barriers of small molecules on Ru, Rh, Ir and NiAl, derived from measurements (three are those of functionals that match molecular beams, one of them RPBE), the mean absolute error was 0.41 eV (46% of the mean size) in rev-vdW-DF2, 0.50 (55%) in r²SCAN+rVV10, 0.35 (39%) in optB88-vdW and 0.16 (18%) in RPBE. On average rev-vdW-DF2 put the 7 from the gas 0.56 eV (77%) too low, the 5 splittings on the surface 0.29 eV (31%) too low and the 3 recombinations 0.28 eV (22%) too high. In rev-vdW-DF2, 29 differences between them of over 0.2 eV (0.87 on average) were 58% off, and 86% had the right sign. So rev-vdW-DF2 missed our pass mark (0.2 eV and 25%, with differences under 50% off and 85% right in sign). RPBE met it. Trends between faces are barely tested. No measured case had a halogen, a precursor or a large ligand, or was on Mo or a silicide.", "In all 26 whole reactions that were checked against tabulated enthalpies (of metal halides, carbonyls and RuO₄), all four methods put the way from the gaseous precursor to the film too far uphill, by a mean 1.6 to 1.9 eV a molecule (47% to 57% of the mean size). Their spread doesn't show this error, and how it's shared among the steps is unknown.", "A random 162 steps were searched again on PET-MAD alone, about three times as hard and from another seed. In rev-vdW-DF2 its top was over 0.1 eV lower (about 14% of a typical barrier) in 24, and that much higher in 11. Only 10 of the lower ones were converged saddles that lead to the products, and those were at most 0.5 eV lower.", "As a test of the program alone, VASP made r²SCAN+rVV10 single points on the same structures for 1099 steps of smaller fragments without spin. Its barriers differed from our DFT code's by a mean 0.004 eV (0.6% of their mean size), and by at most 0.03."], "outcome": "The top is a saddle that was converged on DFT's forces, with a negative curvature along its mode. DFT relaxations from its two sides gave the structures before and after it. Those could stop at 0.05 eV/Å, so either may be a shelf and no true minimum.", "top_above_the_reactants_eV": {"rev-vdW-DF2": 0.56, "r²SCAN+rVV10": 0.59, "optB88-vdW": 0.62, "RPBE": 0.31, "range": "0.31 eV, 60% of their mean size (0.06 eV without RPBE)"}, "reaction_energy_eV": {"rev-vdW-DF2": -0.13, "r²SCAN+rVV10": -0.12, "optB88-vdW": -0.06, "RPBE": -0.44, "range": "0.38 eV, 203% of their mean size (0.07 eV without RPBE)", "signs": "agree"}, "rates": {"about": "By transition-state theory, at kT/h over the highest in free energy of the top and the two sides, with no tunnelling, diffusion or count of equivalent paths. Where two fragments meet, a constant is per site, and is to be multiplied by both coverages. The adsorbate's atoms vibrate harmonically on a rigid slab, with imaginary modes and those under 50 cm⁻¹ raised to that, which understates the entropy of what is loosely bound.", "°C": [200, 300, 400], "forward": {"rev-vdW-DF2_zero_point_change_to_the_top_eV": -0.07, "rev-vdW-DF2_prefactor_over_the_top_at_300_°C_per_s": "1.5e+14", "log10_rate_constant_per_s": {"rev-vdW-DF2": [8.8, 9.9, 10.6], "r²SCAN+rVV10": [8.5, 9.6, 10.3], "optB88-vdW": [8.2, 9.3, 10.1], "RPBE": [11.5, 12.1, 12.5], "range": [3.3, 2.8, 2.4], "range_without_RPBE": [0.6, 0.6, 0.5]}}, "backward": {"rev-vdW-DF2_zero_point_change_to_the_top_eV": 0.03, "rev-vdW-DF2_prefactor_over_the_top_at_300_°C_per_s": "6.3e+11", "log10_rate_constant_per_s": {"rev-vdW-DF2": [4.1, 5.4, 6.4], "r²SCAN+rVV10": [3.9, 5.3, 6.2], "optB88-vdW": [4.2, 5.5, 6.4], "RPBE": [3.6, 5.0, 6.0], "range": [0.6, 0.5, 0.4], "range_without_RPBE": [0.3, 0.2, 0.2]}}}, "in_rev-vdW-DF2": {"apart": {"Al(N(CH3)2)3Br*": "N to 1 Al (×3)", "Al(N(CH3)2)3*": "Al to 2 Al and 1 Sc; N to 1 Sc; N to 1 Al", "Br*": "Br to 2 Al and 1 Sc"}, "along_the_path": {"before": {"eV_against_the_top_on_the_structures_mesh": -0.06, "parting_Al1–Br2_Å": 2.5, "bonded": "Br to 1 Al and 1 Sc; N to 1 Al; N to 1 Sc"}, "top": {"eV_against_the_top_on_the_structures_mesh": 0.0, "parting_Al1–Br2_Å": 2.83, "bonded": "Al to 1 Al and 1 Sc; Br to 1 Al and 1 Sc; N to 1 Al; N to 1 Sc"}, "after": {"eV_against_the_top_on_the_structures_mesh": -0.44, "parting_Al1–Br2_Å": 4.03, "bonded": "Al to 2 Al and 1 Sc; Br to 1 Al and 1 Sc; N to 1 Al; N to 1 Sc"}}, "at_the_top": {"bonds_to_the_slab_Å": {"Al1–Al(s)": [3.09], "Al1–Sc(s)": [3.42], "Br2–Al(s)": [2.79], "Br2–Sc(s)": [2.81], "N7–Al(s)": [2.06], "N16–Sc(s)": [2.44]}, "own_bonds_Å": {"Al1–Br2": 2.83, "Al1–N7": 1.94, "C3–N7": 1.49, "N7–C8": 1.48, "Al1–N16": 1.91, "C12–N16": 1.48, "N16–C17": 1.49, "Al1–N25": 1.82, "C21–N25": 1.46, "N25–C26": 1.45}, "bader_charge_e": -1.02, "bader_charges_e": {"Al1": 2.31, "Br2": -0.78, "C3": 0.27, "N7": -1.5, "C8": 0.28, "C12": 0.29, "N16": -1.39, "C17": 0.27, "C21": 0.35, "N25": -1.39, "C26": 0.36}, "work_function_eV": {"clean": 4.43, "with_it": 3.91}, "d_band_centre_of_the_bonded_atoms_when_clean_eV": 1.96, "largest_move_of_a_slab_atom_Å": 0.32, "wavenumbers_cm-1": "55i 48 55 56 71 76 90 115 123 126 150 172 182 194 197 208 209 217 232 243 255 287 292 316 340 346 370 386 429 470 517 571 619 874 875 970 1000 1005 1053 1060 1068 1072 1077 1080 1122 1123 1126 1141 1192 1193 1251 1367 1381 1393 1397 1404 1410 1413 1419 1422 1427 1430 1436 1439 1442 1450 1453 1455 1469 2830 2838 2853 2871 2882 2882 2891 2892 2930 2944 2945 2948 2976 3005 3007 3015 3023 3025", "structure_Å": "Al1 0.00 0.00 2.89; Br2 0.73 -2.66 2.24; C3 -2.10 1.85 3.00; H4 -3.14 2.13 2.79; H5 -1.46 2.65 2.60; H6 -1.97 1.79 4.10; N7 -1.79 0.55 2.36; C8 -2.84 -0.39 2.83; H9 -2.65 -1.41 2.48; H10 -3.83 -0.06 2.45; H11 -2.90 -0.39 3.93; C12 1.29 2.62 3.09; H13 0.44 3.18 2.68; H14 2.20 3.19 2.83; H15 1.21 2.60 4.19; N16 1.38 1.26 2.50; C17 2.66 0.67 2.98; H18 3.51 1.26 2.60; H19 2.78 -0.37 2.62; H20 2.72 0.66 4.08; C21 -0.75 -1.72 5.10; H22 -1.32 -2.21 4.30; H23 -0.01 -2.46 5.47; H24 -1.44 -1.50 5.93; N25 -0.10 -0.50 4.63; C26 0.66 0.09 5.72; H27 0.01 0.27 6.60; H28 1.49 -0.57 6.07; H29 1.09 1.05 5.44; Sc(s) 1.23 1.51 0.08; Al(s) -1.60 0.58 0.31; Sc(s) 0.12 -4.12 -0.08; Al(s) 0.53 -1.20 -0.13"}}, "notes": ["Whatever has over nine atoms other than H is in a wider cell than the rest. Each energy is taken against its own cell's clean slab."], "run_times": ["a search for a fragment's poses with the learned potential PET-MAD (141 atoms): 1,660 s on 16 vCPUs (AMD EPYC).", "a search for a step's saddles with the learned potential PET-MAD (141 atoms): 2,372 s on 16 vCPUs (Intel Xeon).", "rev-vdW-DF2 search for a saddle and its ends in our DFT code, with the learned potential PET-MAD choosing the steps, 2 runs (141 atoms): 530 to 1,698 s each on 16 vCPUs (AMD EPYC, Intel Xeon).", "rev-vdW-DF2 relaxation of a slab in our DFT code (112 atoms): 53 s on 16 vCPUs (AMD EPYC).", "rev-vdW-DF2 single point on a slab in our DFT code, with a search for lower electronic states, 3 runs (112 to 141 atoms): 47 to 405 s each on 16 vCPUs (AMD EPYC).", "r²SCAN+rVV10 single point on a slab in our DFT code, with a search for lower electronic states, 2 runs (112 to 141 atoms): 153 to 187 s each on 16 vCPUs (AMD EPYC).", "optB88-vdW single point on a slab in our DFT code, with a search for lower electronic states, 2 runs (112 to 141 atoms): 37 to 237 s each on 16 vCPUs (AMD EPYC, Intel Xeon).", "RPBE single point on a slab in our DFT code, with a search for lower electronic states, 2 runs (112 to 141 atoms): 37 to 40 s each on 16 vCPUs (AMD EPYC).", "searches for saddles and their ends with a learned potential, and not DFT (141 atoms): 17 s on one shared H100.", "rev-vdW-DF2 force constants of an adsorbate by finite differences in our DFT code, 5 runs (141 atoms): 848 to 1,433 s each on 16 vCPUs (AMD EPYC, Intel Xeon)."]}